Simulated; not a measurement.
{"formula": "MgAgSb", "space_group": "F-43m", "property": "band gap", "method": {"name": "HSE06, without phonons or spin–orbit coupling, but for the values that name the coupling", "program": "dft", "known_error": "In our tests on 80 compounds of Cu or Ag, HSE06 missed the measured gap by 0.35 eV on average, and was usually too narrow."}, "notes": ["The change that spin–orbit coupling makes to the gap is from HSE06 made self-consistent with it.", "The remaining notes are on the crystal's structure and ground state.", "A crystal with this formula and space group has been made, but this one began from another, predicted structure, and needn't have the same arrangement of atoms."], "structure": {"cell": {"a": 6.659}, "sites": [["Mg", "4a", 0, 0, 0], ["Ag", "4b", 0.5, 0.5, 0.5], ["Sb", "4c", 0.25, 0.25, 0.25]], "relaxed_in": "r²SCAN", "starting_structure": "a calculated one from the Open Quantum Materials Database"}, "values": {"band_gap_eV": 0.86, "gap_type": "indirect, but nearly direct", "valence_top_at": "Γ", "conduction_bottom_at": "X", "least_direct_gap_eV": 0.88, "least_direct_gap_at": "Γ", "band_gap_with_spin_orbit_eV": 0.67, "least_direct_gap_with_spin_orbit_eV": 0.69}, "measured": ["Measured on MgAgSb (I-4c2): band gap 0.16 eV (estimate from experiment)."], "ground_state": {"method": "r²SCAN", "program": "dft", "energy_above_hull_meV_per_atom": 35, "band_gap_eV": 0.66, "band_gap_with_spin_orbit_eV": 0.5, "magnetic_order": "none"}, "notes_on_the_results": {"notes": ["The remaining notes are on the crystal's structure and ground state.", "Another structure of this formula, one from the Materials Project in space group F-43m too but with its atoms arranged differently, lies 15 meV per atom below the crystal.", "Another structure of this formula, a measured one (COD 1543081) in space group I-4c2, lies 12 meV per atom below the crystal."]}, "run_times": {"this_property": ["HSE06 single point with band energies (3 atoms, 6×6×6 k-mesh, bands at 1 k-point): 12 s on 16 vCPUs (Intel Xeon).", "HSE06 single point (3 atoms, 4×4×4 k-mesh): 3 s on 16 vCPUs (AMD EPYC).", "HSE06+SOC single point (3 atoms, 4×4×4 k-mesh): 8 s on 16 vCPUs (AMD EPYC).", "Together these used 6.1 vCPU-minutes."]}}